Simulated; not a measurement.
{"film": "amorphous InGaZnO₄", "defect": "an oxygen vacancy", "method": "Plane-wave PAW DFT in VASP 6.6.1, with the potentials In_d, Ga_d_GW, Zn, O and H, at 450 eV, in a periodic amorphous cell of about 72 metal atoms, made self-consistent at the one k-point (¼, ¼, ¼). Each run begins with a rough one in PBEsol, which in a charged cell gives a BRMIX warning, as it starts from neutral atoms. Every run is a single point at a structure that r²SCAN relaxed in our DFT code, in a cell that a learned potential had quenched. A defect's structure is a minimum from a search about one site. It needn't be the lowest there, nor its charge the stable one. The cell has one defect for about 100 O, and a uniform background cancels any charge. Its O are matched to the perfect film's by the least movement, which also names any vacant site, and a distance from the defect is from the nearest of that site and its H. The O K edge is the absorption of X-rays by one O's 1s electron, in the dipole approximation, as the mean of three polarisations. The cell is made self-consistent, without spin, with a whole 1s electron or half of one taken from that O and from the cell, in the meta-GGA r²SCAN or LAK. With that density held, the empty levels are found at four special k-points. A line's energy is its level, plus the cost in total energy of the whole hole in the same functional, plus one constant for each method, which puts crystalline ZnO's highest peak at 537.6 eV, the median of seven published spectra, which span 1.1 eV. Lines are Gaussians, 1 eV wide at half height, and there are no vibrations or excitations of a second electron. Everything is for 528 to 548 eV. The edge is where the cross-section first reaches 0.25 Mb, the mean energy is weighted by it, and a peak is a maximum that stands out by 3% of the highest. An initial-state shift is the depth of r²SCAN's 1s level with no hole, less the mean in the perfect cell. For that, the levels of the half of the atoms that lie furthest from the defect are aligned with the perfect cell's. The O is the hydroxyl's, or at a vacancy the one within 4 Å whose level the vacancy changes most, up or down. It's compared with the O at the same site of the perfect film. A film's spectrum would be the mean over all its O. The initial-state shifts aren't corrected for the charged defect's periodic images or background. In, Ga and Zn count as bonded to O within 2.65, 2.35 and 2.5 Å, and to H within 2.45, 2.2 and 2.25, and H to O within 1.3.", "film's_making": "The film is modelled by 8 cubic, periodic and stoichiometric cells of 168 atoms, with no surface and no hydrogen of their own. A learned potential cooled each from a melt, at 10 K/ps from 1,900 to 700 K, at no pressure. r²SCAN relaxed the cells to zero pressure, though a cube keeps a shear stress of about 1 GPa, and aged them: it put a vacancy (neutral, and +2) or a proton at each O, or a hydride beside each metal atom, relaxed, undid that and relaxed again, and kept any form that was over 0.04 eV lower with no O–O or metal–metal bond. A wider search can still find lower ones. A sputtered or ALD film isn't made so, and its structure may differ.", "known_errors": "At three sites in r²SCAN with a whole hole, a 3×3×3 mesh in place of the four k-points changed the cross-section by 1% on average, and moved the edge and peaks by at most 0.1 eV, though a faint peak can come or go. No larger cell was tried, and no second code has repeated a spectrum.", "lab_check": "Six measured peaks of crystalline β-Ga₂O₃, In₂O₃ and Mg(OH)₂ were compared with our nearest ones. On the scale that we had fixed beforehand, from the highest peaks of ZnO and MgO, r²SCAN's with a whole hole were 1.0 eV off on average, or 30% of the peaks' spacing, which misses our bar of 15%. That matched different peaks of MgO, so after seeing the spectra we set the scale here on ZnO alone. On it the miss is 0.5 eV (15%) with a whole hole in either functional, which is no fresh test. Half a hole does as well on the oxides, but gives no separate first peak in the hydroxide. The heights weren't checked, and we found no measured spectrum of a film like these or of a defect.", "series": "O K edges: oxygen vacancies in amorphous InGaZnO₄", "cell": {"name": "cell 6, site 92", "atoms_with_no_defect": "In24 Ga24 Zn24 O96", "side_Å": 12.75, "film's_density_g/cm³": 5.84}, "charge": "+2", "metals_about_the_vacant_site_in_the_perfect_film": "InGaZn2", "atoms_within_4_Å_of_the_defect_or_described_below,_by_their_numbers_in_this_cell,_xyz_in_Å": "the vacant site: 0.00 0.00 0.00; Zn 53: -0.65 1.04 -1.39; O 90: -0.38 -1.93 -0.19; O 114: -1.99 1.02 0.24; Ga 31: 1.13 -1.87 0.90; Zn 64: -0.45 1.94 1.46; O 102: 0.86 -0.76 2.35; O 135: 0.30 -0.32 -2.59; In 6: -2.36 -1.15 0.07; O 109: 0.31 2.57 -0.53; O 100: 1.59 1.76 1.69; O 161: -2.52 -0.84 -1.94; O 103: 2.84 -1.74 0.28; Ga 30: 1.99 2.79 0.23; Ga 38: -1.11 -1.50 -2.89; Ga 42: 2.24 0.44 2.82; O 120: -1.20 2.03 -3.00; Zn 60: 0.04 -3.67 -1.08; O 89: -2.93 -1.42 2.02", "about_this_form": ["A wider search in r²SCAN has since found a lower form at this site and charge.", "The film doesn't go back once this defect is undone, so its changes include a lasting rearrangement."], "O": "atom 114", "is": "the most changed O within 4 Å", "neighbours_(and_how_many_O_each_metal_has)": "Ga at 1.95 Å (4 O), Zn at 2.11 Å (4 O), Zn at 2.17 Å (5 O), In at 2.20 Å (5 O)", "from_the_defect_Å": 2.24, "in_the_perfect_film": "Ga at 1.85 Å (4 O), Zn at 2.05 Å (5 O), In at 2.17 Å (5 O), In at 2.42 Å (5 O)", "moved_from_there_Å": 0.84, "initial-state_shift_in_r²SCAN_eV": 0.87, "of_which_the_change_from_the_perfect_film_eV": 0.67, "absorption_in_the_perfect_film": {"cross-section_in_Mb_at_every_0.5_eV_from_528_eV": {"r²SCAN, whole hole": "0.00 0.00 0.00 0.00 0.00 0.01 0.03 0.11 0.26 0.48 0.73 0.87 0.85 0.85 0.89 0.92 0.90 0.89 0.84 0.80 0.76 0.65 0.53 0.51 0.54 0.52 0.48 0.52 0.53 0.50 0.47 0.40 0.35 0.35 0.33 0.29 0.28 0.27 0.27 0.29 0.30", "r²SCAN, half a hole": "0.00 0.00 0.00 0.00 0.01 0.03 0.08 0.16 0.29 0.51 0.70 0.70 0.71 0.83 0.99 1.00 0.98 0.99 1.00 1.06 1.02 0.84 0.71 0.70 0.67 0.60 0.62 0.68 0.68 0.65 0.57 0.49 0.47 0.43 0.39 0.36 0.32 0.30 0.31 0.34 0.37", "LAK, whole hole": "0.00 0.00 0.00 0.00 0.00 0.01 0.04 0.12 0.29 0.51 0.76 0.86 0.82 0.83 0.88 0.92 0.88 0.83 0.79 0.74 0.70 0.62 0.52 0.50 0.52 0.49 0.46 0.50 0.52 0.50 0.46 0.40 0.35 0.34 0.32 0.29 0.27 0.26 0.27 0.28 0.29"}, "peaks_in_eV_(and_Mb)": {"r²SCAN, whole hole": "533.6 (0.88), 535.5 (0.92), 540.1 (0.54), 541.9 (0.54)", "r²SCAN, half a hole": "535.2 (1.01), 537.6 (1.07), 541.7 (0.69)", "LAK, whole hole": "533.4 (0.86), 535.5 (0.92), 540.0 (0.52), 541.9 (0.52)"}, "edge_eV": {"r²SCAN, whole hole": 531.97, "r²SCAN, half a hole": 531.86, "LAK, whole hole": 531.91}, "mean_energy_eV": {"r²SCAN, whole hole": 538.43, "r²SCAN, half a hole": 538.73, "LAK, whole hole": 538.38}}, "absorption_with_the_defect": {"cross-section_in_Mb_at_every_0.5_eV_from_528_eV": {"r²SCAN, whole hole": "0.00 0.00 0.00 0.00 0.00 0.00 0.01 0.04 0.14 0.36 0.78 1.28 1.41 1.30 1.24 1.24 1.03 0.73 0.64 0.63 0.56 0.45 0.37 0.34 0.36 0.40 0.38 0.35 0.32 0.31 0.31 0.32 0.35 0.38 0.39 0.37 0.35 0.35 0.37 0.38 0.38", "r²SCAN, half a hole": "0.00 0.00 0.00 0.00 0.00 0.01 0.04 0.10 0.21 0.38 0.64 0.88 1.10 1.40 1.65 1.62 1.26 1.05 1.02 0.94 0.77 0.59 0.49 0.47 0.51 0.51 0.48 0.43 0.40 0.38 0.37 0.38 0.41 0.44 0.44 0.41 0.39 0.40 0.40 0.41 0.43", "LAK, whole hole": "0.00 0.00 0.00 0.00 0.00 0.00 0.01 0.05 0.16 0.42 0.87 1.32 1.37 1.26 1.22 1.22 0.98 0.66 0.59 0.59 0.50 0.41 0.34 0.32 0.35 0.39 0.37 0.33 0.30 0.30 0.31 0.33 0.36 0.37 0.37 0.36 0.35 0.35 0.37 0.37 0.37"}, "peaks_in_eV_(and_Mb)": {"r²SCAN, whole hole": "533.9 (1.42), 540.5 (0.40)", "r²SCAN, half a hole": "535.2 (1.69), 544.7 (0.45)", "LAK, whole hole": "533.8 (1.39), 540.5 (0.39)"}, "edge_eV": {"r²SCAN, whole hole": 532.29, "r²SCAN, half a hole": 532.16, "LAK, whole hole": 532.2}, "mean_energy_eV": {"r²SCAN, whole hole": 538.11, "r²SCAN, half a hole": 538.3, "LAK, whole hole": 538.05}}, "change_from_the_perfect_film_eV": {"edge": {"r²SCAN, whole hole": 0.31, "r²SCAN, half a hole": 0.31, "LAK, whole hole": 0.3}, "mean energy": {"r²SCAN, whole hole": -0.32, "r²SCAN, half a hole": -0.42, "LAK, whole hole": -0.33}}, "run_times": ["r²SCAN ground state, with core levels and field gradients, in VASP, 2 runs (167 to 168 atoms): 497 to 676 s each on 16 vCPUs (AMD EPYC, Intel Xeon).", "r²SCAN single point with a core hole, and its absorption at that density, in VASP, 2 runs (167 to 168 atoms): 1,827 to 1,898 s each on 16 vCPUs (AMD EPYC, Intel Xeon).", "r²SCAN single point with half a core hole, and its absorption at that density, in VASP, 2 runs (167 to 168 atoms): 1,967 to 2,139 s each on 16 vCPUs (Intel Xeon).", "LAK single point with a core hole, and its absorption at that density, in VASP, 2 runs (167 to 168 atoms): 2,272 to 3,237 s each on 16 vCPUs (AMD EPYC).", "LAK ground state, with core levels and field gradients, in VASP, 2 runs (167 to 168 atoms): 847 to 1,117 s each on 16 vCPUs (AMD EPYC)."]}